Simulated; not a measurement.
{"property": "capture of carriers at a defect's level", "host": "wurtzite AlN", "formula": "AlN", "space_group": "P6_3mc", "defect": "O on a site of N next to a vacancy of N", "symbol": "O_N–v_N", "level": "(0/-1)", "method": "Every value is calculated by DFT, and not measured, in our plane-wave PAW DFT code. Each is under its method's name: the screened hybrid HSE06; DD-r²SCAN, which is r²SCAN with a share of 1/ε∞ = 0.236 of unscreened exact exchange; the middle-range hybrid HISS; or plain r²SCAN, whose gap is too narrow. The cell has 160 sites, on r²SCAN's lattice, with one mean-value k-point and smooth cutoffs centred on 510 eV (HSE06 and HISS) and 540 eV (DD-r²SCAN and r²SCAN). Each charge's start came from a search of many sites, shapes and spins in r²SCAN and HSE06, on an earlier build. HSE06 relaxed those starts. To find two states that a downhill path joins, one charge's structure is then given the other charge and relaxed. Each method relaxed both states at those spins, and followed each along the line through the minima, with closed shells kept unpolarised. Lower electronic states were searched for at both minima's structures, and not at the other points. The points take a looser SCF tolerance than the default, which moved a test's energy by under 0.2 meV. Where the carrier leaves its orbital on the defect, the difference of the two curves is extended as a straight line. Levels have Kumagai and Oba's correction (Phys. Rev. B 89, 195205), and count from that method's own band edges. The ions beyond the cell are added, as a second vibration that a point charge displaces, to the relaxation energies, Huang–Rhys factors, light, barriers and cross-sections. Cross-sections follow Alkauskas, Yan and Van de Walle (Phys. Rev. B 90, 075202), on each method's anharmonic curves. All take HSE06's electron–phonon coupling with the bands within 26 meV of the edge, uncorrected for the cell's charge, and a point charge's Sommerfeld factor at HSE06's harmonic mean mass. That analysis is by our own code. There is no spin–orbit coupling, dispersion term, vibrational entropy or narrowing of the gap by vibrations.", "lab_check": {"result": "This kind missed most of the marks that were set before it was compared with measurements. Only its levels passed. The figures are HSE06's, mostly for Si, Ge and GaN, and no gate oxide or silicon nitride was checked.", "levels": "Passed in HSE06 and DD-r²SCAN, and missed in the other two. 55 of 57 were found, and missed by 0.13 eV on average (10% of the gap), and by up to 0.67. DD-r²SCAN's missed by 0.13, HISS's by 0.18 and r²SCAN's by 0.28. Differences within a host missed by 0.14 eV, which is 90% of their mean size, though those over 0.2 eV had the right sign in 93% of pairs. The only three in oxides (Ga₂O₃ and ZnO) were all about 0.4 eV too shallow (34 to 71% of their depth). HSE06's gaps of GaN and AlN are 8% too narrow, and the other hybrids' 5 to 16% too wide. Oxides' gaps may be further off.", "relaxation_energies": "Missed. 20 were too large by 0.17 eV on average (53% of the measured mean), as an offset and not a factor, and the other hybrids' were larger still. In GaN about 0.07 eV of that comes from how the measured ones are defined. Changes within a host were good to 28%, and those over 0.1 eV had the right sign in 96% of pairs. Ten phonon energies were 37% too low, largely as they leave out the ions beyond the cell.", "light": "Missed. All 16 energies were too low, by 0.45 eV on average (17%; DD-r²SCAN's missed by 12% and HISS's by 11%) and by up to 1.3 in ZnO, though changes over 0.2 eV within a host all had the right sign. Ten widths in GaN were within 11% on average, but their order was unreliable.", "cross_sections": "Missed badly. 30 of 44 got a value. The 16 that release under three times their relaxation energy were off by a median factor of 10, and by up to 10⁵. The other 14 were off by a median factor of about 6,000, and by up to 10¹⁰ or more, nearly all too low, as were all 7 at attractive centres.", "barriers": "Missed. The cross-sections' own had a value for only 11, which missed by 0.02 eV on average, or as much as their size. Of the 16 classical barriers on the curves, 8 were under 0.1 eV, and the rest were 0.12 to 2.3 eV. So a high barrier or a small cross-section here doesn't show that the real capture is slow."}, "known_error": "A random sample, of 69 levels of 25 defects, was repeated in HSE06 in a cell about twice as large, at one k-point. In gaps over 2 eV the levels moved by 0.3% of the gap on average, the relaxation energies by 1.5% of their mean and the barriers by 5% of theirs. In narrower gaps those were 1.3%, 7% and 27%, the last mostly in a few cases. Cross-sections typically moved under twofold, but at worst by over 10⁵ (in Ge). By the later, fuller set of those repeats, about one in nine distances between the minima, and one in seven Huang–Rhys factors, moved by 10% or more. Searching 26 crossings in all coordinates changed their barriers by about 20% of their mean, and lowered 5 by over 0.1 eV. In a small cell, VASP's HSE06 repeated 172 sums of the two relaxation energies to 0.3% of their mean in the wider gaps, and to 0.5% in the narrower. In one more it ended in another electronic state, and was 55% higher. A barrier that rests on an extended curve is rough. Searching 61 defects again, with three times the random moves, found a lower state at 7 of their 183 stable charges (4%).", "definitions": "Q is the mass-weighted distance along the straight line from the higher charge's minimum (x = 0) to the lower's (x = 1). A charge's relaxation energy is its energy at the other's structure above its own minimum. Its phonon energy is from the cell's curvature along Q about that minimum, and its Huang–Rhys factor counts the phonons in its relaxation. A barrier on the curves is the least classical energy at which the two states meet, with the carrier at its band's edge. Tunnelling or a crossing off the line can make a real activation energy far lower, and a repulsive centre's field adds to it. Marcus's is (released − λ)²/4λ, for the mean relaxation energy λ, where the two are within twofold. A capture is inverted if it releases more than the final charge's relaxation energy. Light's energies are vertical ones, between the level and that band's edge. They're given where they lie in the gap and both charges keep the carrier on the defect, and don't show that it glows. A width is at half height, for a Gaussian. It takes one vibration along the line for all those in the cell, and so is narrower than they would give wherever soft and stiff ones both take part. A cross-section is for direct capture by many phonons alone, into one final structure, and is the coefficient over √(3kT/m), with the density-of-states mass. It leaves out capture through excited or hydrogen-like states, other vibrations, Auger capture and light, so a real one can be far larger. The carrier is taken to be in its band, though many oxides trap holes by themselves. A host's atom between the sites, with an empty site beside it, has sometimes just swung aside by about 1 Å, with its bonds whole. A small v is a vacancy.", "notes_with_values_in_HSE06_unless_they_name_another_method": ["Some of these results are doubtful; see the notes after them."], "band_gap_eV": {"HSE06": 5.59, "DD-r²SCAN": 6.65, "HISS": 6.62, "r²SCAN": 4.91}, "level_above_valence_band_eV": {"HSE06": 4.42, "DD-r²SCAN": 4.88, "HISS": 4.98, "r²SCAN": 3.76}, "distance_between_the_minima_u½Å": {"HSE06": 1.76, "DD-r²SCAN": 1.73, "HISS": 1.81, "r²SCAN": 1.66}, "longest_move_of_an_atom_Å": {"HSE06": 0.15, "DD-r²SCAN": 0.15, "HISS": 0.16, "r²SCAN": 0.14}, "part_of_each_relaxation_energy_from_ions_beyond_the_cell_eV": 0.2, "states": [{"charge": 0, "net_spin_μB": 0, "structure_in_HSE06": "One O lies on a 4-fold site of N, with 3 Al at 1.84 to 1.88 Å. A 4-fold site of N is empty, 3.30 Å from the O.", "relaxation_energy_eV": {"HSE06": 0.79, "DD-r²SCAN": 0.82, "HISS": 0.87, "r²SCAN": 0.76}, "phonon_energy_meV": {"HSE06": 38, "DD-r²SCAN": 40, "HISS": 40, "r²SCAN": 40}, "Huang_Rhys_factor": {"HSE06": 17.0, "DD-r²SCAN": 17.0, "HISS": 19.0, "r²SCAN": 16.0}}, {"charge": -1, "net_spin_μB": 1, "structure_in_HSE06": "One O lies 0.33 Å from a 4-fold site of N, with 3 Al at 1.81 to 1.89 Å. A 4-fold site of N is empty, 3.39 Å from the O.", "relaxation_energy_eV": {"HSE06": 0.82, "DD-r²SCAN": 0.85, "HISS": 0.9, "r²SCAN": 0.78}, "phonon_energy_meV": {"HSE06": 43, "DD-r²SCAN": 45, "HISS": 44, "r²SCAN": 44}, "Huang_Rhys_factor": {"HSE06": 16.0, "DD-r²SCAN": 16.0, "HISS": 17.0, "r²SCAN": 15.0}}], "electron_capture": {"reaction": "O_N–v_N(0) + e⁻ → O_N–v_N(-1)", "centre": "neutral", "energy_released_eV": {"HSE06": 1.17, "DD-r²SCAN": 1.77, "HISS": 1.64, "r²SCAN": 1.14}, "barrier_rests_on_an_extended_curve_in": "HSE06 and DD-r²SCAN", "barrier_on_the_curves_eV": {"HSE06": 0.04, "r²SCAN": 0.04}, "Marcus's_barrier_eV": {"HSE06": 0.04, "DD-r²SCAN": 0.26, "HISS": 0.16, "r²SCAN": 0.05}, "emitted_light_eV": {"HSE06": 0.36, "DD-r²SCAN": 0.92, "HISS": 0.74, "r²SCAN": 0.36}, "its_width_at_0_K_eV": {"DD-r²SCAN": 0.52, "HISS": 0.53}, "absorbed_light_that_frees_the_carrier_eV": {"HSE06": 1.96, "DD-r²SCAN": 2.59, "HISS": 2.51, "r²SCAN": 1.9}, "doubts_on_the_cross_section": "The coupling along the line is very weak, as it is where symmetry forbids it, so other vibrations, or a band just past the edge, may carry the capture. With the coupling at O_N–v_N(0) instead, HSE06 gives 8.5e-20 cm².", "direct_multiphonon_cross_section_at_300_K_cm²": {"HSE06": 1.7e-18, "DD-r²SCAN": 2.5e-20, "HISS": 1.6e-19, "r²SCAN": 1.4e-18}, "its_range_among_the_hybrids_in_decades": 1.8, "in_HSE06": {"coupling_eV_per_u½Å": 0.001, "coupling_taken_at": "O_N–v_N(-1)", "Sommerfeld_factor_at_300_K": 1.0, "coefficient_at_300_K_cm³_per_s": 3.5e-11, "cross_section_cm²": {"150 K": 2e-18, "450 K": 1.6e-18}, "its_activation_energy_near_300_K_eV": 0.0}}, "hole_capture": {"reaction": "O_N–v_N(-1) + h⁺ → O_N–v_N(0)", "centre": "attractive", "energy_released_eV": {"HSE06": 4.42, "DD-r²SCAN": 4.88, "HISS": 4.98, "r²SCAN": 3.76}, "barrier_on_the_curves_eV": {"HSE06": "over 2.5", "DD-r²SCAN": "over 2.5", "HISS": "over 2.5", "r²SCAN": "over 2.5"}, "Marcus's_barrier_eV": {"HSE06": "over 2.5", "DD-r²SCAN": "over 2.5", "HISS": "over 2.5", "r²SCAN": "over 2.5"}, "emitted_light_eV": {"HSE06": 3.63, "DD-r²SCAN": 4.06, "HISS": 4.11, "r²SCAN": 3.01}, "its_width_at_0_K_eV": {"HSE06": 0.5, "DD-r²SCAN": 0.52, "HISS": 0.53, "r²SCAN": 0.5}, "absorbed_light_that_frees_the_carrier_eV": {"HSE06": 5.24, "DD-r²SCAN": 5.73, "HISS": 5.88, "r²SCAN": 4.54}, "doubts_on_the_cross_section": "In HSE06 the capture releases over three times its relaxation energy, where one vibration gives far too little, and other routes usually take over. The coupling along the line is very weak, as it is where symmetry forbids it, so other vibrations, or a band just past the edge, may carry the capture. An attractive centre often captures much faster through its hydrogen-like states.", "direct_multiphonon_cross_section_at_300_K_cm²": {"HSE06": "under 1e-24", "DD-r²SCAN": "under 1e-24", "HISS": "under 1e-24", "r²SCAN": "under 1e-24"}, "in_HSE06": {"coupling_eV_per_u½Å": 0.0001, "coupling_taken_at": "O_N–v_N(0)", "Sommerfeld_factor_at_300_K": 16.0}}, "agreement_between_methods": {"the_level_lies": {"in the gap's upper half": "HSE06, DD-r²SCAN, HISS and r²SCAN"}, "the_lower_barrier_on_the_curves_is": {"the electron's": "HSE06, DD-r²SCAN, HISS and r²SCAN"}, "the_electron's_capture_is": {"inverted": "HSE06, DD-r²SCAN, HISS and r²SCAN"}, "the_hole's_capture_is": {"inverted": "HSE06, DD-r²SCAN, HISS and r²SCAN"}, "range_of_λ_among_the_hybrids_as_percent_of_its_mean": 10}, "atoms_in_HSE06": {"orbital_that_takes_the_carrier": "By Löwdin's projections at x = 0.5 and one k-point, which can make like atoms differ, it has 20% on Al5 (mostly p), 20% on Al1 (mostly p), 19% on Al4 (mostly p), 5% on N6 (mostly p) and 5% on N5 (mostly p), and 3% on the half of the atoms that is furthest from the defect.", "bonds_and_near_distances_that_change_most_Å_from_0_to_-1": ["Al1–Al4 2.804 → 2.641", "Al5–Al1 2.809 → 2.649", "Al7–Al4 3.252 → 3.118", "Al1–N3 1.930 → 2.016", "Al1–N2 1.927 → 2.011", "Al6–N1 1.948 → 2.011", "N6–Al9 1.907 → 1.858", "N5–Al8 1.905 → 1.857", "Al5–N4 1.899 → 1.948"], "shortest_distances_between_a_vacancy's_neighbours_Å": ["Al–Al 2.62 → 2.61 (3.07 in the perfect crystal)", "Al–Al 2.80 → 2.64 (3.11 in the perfect crystal)", "Al–Al 2.81 → 2.65 (3.11 in the perfect crystal)", "Al–Al 3.01 → 3.10 (3.11 in the perfect crystal)", "Al–Al 3.24 → 3.11 (3.07 in the perfect crystal)", "Al–Al 3.25 → 3.12 (3.07 in the perfect crystal)"], "columns": "atom | place at x = 0, in Å from the defect's middle | move to x = 1, in Å | moments at x = 0 and 1, in μB", "nearest_atoms": ["O1 | 0.80 -0.46 1.37 | 0.04 -0.02 0.07 | 0.00 0.01", "Al1 | 0.46 -0.26 -1.15 | -0.09 0.05 0.10 | 0.00 0.20", "Al2 | 2.33 0.47 1.76 | 0.01 0.00 0.00 | 0.00 0.00", "Al3 | 0.76 -2.26 1.76 | 0.00 -0.01 0.01 | 0.00 0.00", "Al4 | -0.80 2.19 -0.66 | 0.11 -0.01 -0.05 | 0.00 0.16", "Al5 | -2.30 -0.41 -0.67 | 0.06 -0.09 -0.05 | 0.00 0.16", "Al6 | -0.81 0.47 1.64 | 0.02 -0.01 -0.09 | 0.00 0.01", "Al7 | -0.72 0.42 -3.38 | -0.05 0.03 0.08 | 0.00 0.05", "N1 | -0.80 0.46 3.59 | 0.00 0.00 -0.03 | 0.00 0.00", "N2 | 0.72 -2.16 -1.39 | 0.01 0.00 0.01 | 0.00 0.04", "N3 | 2.23 0.46 -1.38 | 0.01 -0.01 0.01 | 0.00 0.04", "N4 | -3.85 0.46 -1.36 | 0.01 -0.02 0.00 | 0.00 0.00", "N5 | -2.33 -2.18 -1.36 | -0.06 -0.10 -0.01 | 0.00 0.05", "N6 | 0.72 3.11 -1.35 | 0.06 0.10 -0.02 | 0.00 0.05", "Al8 | -3.90 -3.11 -0.79 | -0.03 -0.04 0.00 | 0.00 0.01", "Al9 | 0.74 4.93 -0.78 | 0.02 0.04 0.00 | 0.00 0.01"]}, "curves_in_HSE06": {"columns": "x | Q in u½Å | the cell's energy in eV above its own minimum, of O_N–v_N(0) | of O_N–v_N(-1). Brackets mark a point that the curve leaves out, as one charge's electrons are changing their state there or before it, and a dash one that wasn't obtained.", "points": ["-2.25 | -3.96 | 2.612 | –", "-1.66 | -2.93 | 1.411 | –", "-1.08 | -1.90 | 0.594 | –", "-0.50 | -0.88 | 0.131 | (1.202)", "0.00 | 0.00 | 0.000 | 0.616", "0.25 | 0.44 | 0.035 | 0.357", "0.50 | 0.88 | 0.141 | 0.163", "0.75 | 1.32 | 0.325 | 0.042", "1.00 | 1.76 | 0.589 | 0.000", "1.46 | 2.57 | 1.298 | 0.151", "1.91 | 3.37 | 2.283 | 0.612", "2.36 | 4.16 | 3.566 | 1.409", "2.83 | 4.99 | 5.207 | 2.607"]}, "host_crystal": {"primitive_cell_Å": ["3.1071 0.0000 0.0000", "-1.5536 2.6908 0.0000", "0.0000 0.0000 4.9789"], "supercell_matrix": [[-4, 0, 0], [1, -2, 2], [2, 5, 0]], "nearest_image_Å": 12.4, "means_over_directions_in_r²SCAN": {"optical_permittivity": 4.24, "static_permittivity": 8.23, "mean_longitudinal_optical_phonon_meV": 113}, "masses_of_one_band_and_valley_in_HSE06": {"electron": {"density_of_states": 0.3, "harmonic_mean": 0.3}, "hole": {"density_of_states": 1.6, "harmonic_mean": 0.64}}}, "notes_on_the_results": {"notes_with_values_in_HSE06_unless_they_name_another_method": ["This O_N–v_N(0) lies 0.26 eV above the lowest that was found at that charge, and so is metastable. The level between the two charges' lowest states is at 4.68 eV from the valence band's edge.", "At its own structure O_N–v_N(0) has a lower electronic state than the one whose values are given: by 0.03 eV in DD-r²SCAN (net spin 0 μB) and 0.04 eV in r²SCAN (net spin 0 μB).", "At the other charge's structure O_N–v_N(0) has a lower electronic state than the one whose values are given: by 0.09 eV in HSE06 (net spin 0 μB), 0.22 eV in DD-r²SCAN (net spin 0 μB), 0.13 eV in HISS (net spin 0 μB) and 0.20 eV in r²SCAN (net spin 0 μB)."]}, "run_times": ["HSE06 relaxation and search for lower electronic states in our DFT code, 4 runs (159 atoms): 21 to 30 s each on one H100.", "HSE06 in our DFT code: both charges' relaxations, the points of both curves, and the searches for lower electronic states (159 atoms): 142 s on one H100.", "HSE06 relaxation of the perfect supercell, and band edges in the primitive cell, in our DFT code (160 atoms): 10 s on one H200.", "HSE06 electron–phonon couplings with the band edges in our DFT code (159 atoms): 93 s on one H100.", "DD-r²SCAN in our DFT code: both charges' relaxations, the points of both curves, and the searches for lower electronic states (159 atoms): 440 s on one H100.", "DD-r²SCAN relaxation of the perfect supercell, and band edges in the primitive cell, in our DFT code (160 atoms): 15 s on one H200.", "HISS in our DFT code: both charges' relaxations, the points of both curves, and the searches for lower electronic states (159 atoms): 217 s on one H100.", "HISS relaxation of the perfect supercell, and band edges in the primitive cell, in our DFT code (160 atoms): 26 s on one H200.", "r²SCAN in our DFT code: both charges' relaxations, the points of both curves, and the searches for lower electronic states (159 atoms): 1,005 s on 32 vCPUs (Intel Xeon 6975P-C).", "r²SCAN relaxation of the perfect supercell, and band edges in the primitive cell, in our DFT code (160 atoms): 20 s on one H200."]}